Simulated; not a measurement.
{"formula": "Ca3Cu7Si4", "space_group": "C2/m", "property": "plasma frequency and Fermi velocity", "method": {"name": "r²SCAN", "program": "The DFT code and BoltzTraP2 26.3.1", "known_error": "In our tests on 28 metals, its plasma frequencies missed the measured ones by 13% in the median and were mostly too high, most of all in the magnets Fe and FeSn, at 1.7 and 2.6 times the measured."}, "notes": ["BoltzTraP2 interpolated the bands from 686 irreducible k-points. The sums over the Fermi surface are at 300 K, without spin–orbit coupling. The plasma frequency is Drude's, unscreened. All electrons are taken to have one mean free path λ, which isn't calculated. Correlations that make electrons heavier are left out."], "structure": {"cell": {"a": 15.093, "b": 4.026, "c": 9.621, "beta": 128.04}, "sites": [["Ca", "2a", 0, 0, 0], ["Ca", "4i", 0.3064, 0, 0.3056], ["Cu", "2c", 0, 0, 0.5], ["Cu", "4i", 0.1228, 0, 0.8496], ["Cu", "4i", 0.3056, 0, 0.6093], ["Cu", "4i", 0.4981, 0, 0.2753], ["Si", "4i", 0.1043, 0, 0.3919], ["Si", "4i", 0.3214, 0, 0.9868]], "relaxed_in": "r²SCAN", "starting_structure": "a calculated one from the Alexandria database"}, "values": {"plasma_frequency_eV": 3.78, "rms_fermi_velocity_1e5_m_per_s": 5.57, "resistivity_times_mean_free_path_1e-16_ohm_m2": 20.6, "lowest_plasma_frequency_eV": 2.59, "highest_plasma_frequency_eV": 5.05, "resistivity_times_mean_free_path_along_best_axis_1e-16_ohm_m2": 12.0, "resistivity_times_mean_free_path_along_worst_axis_1e-16_ohm_m2": 39.0}, "ground_state": {"method": "r²SCAN", "program": "dft", "energy_above_hull_meV_per_atom": 49, "magnetic_order": "none"}, "notes_on_the_results": {"notes": ["The plasma frequency is 5.05 eV along b, 3.28 at 19° from the normal to the bc plane and 2.59 at 19° from c, with a root mean square of 3.78. On their own k-mesh, these sums have 0.29 states per eV and atom at the Fermi level.", "The resistivity times λ is 12.0 × 10⁻¹⁶ Ω m² along b, 27.5 at 22° from [101] and 39.0 at 9° from [10−1], with a harmonic mean of 20.6."]}, "run_times": {"this_property": ["r²SCAN single point with band energies, 5 runs (14 atoms, 192 k-points): from 15 s (bands at 95 k-points) to 30 s (bands at 320 k-points) on 16 vCPUs (AMD EPYC), summing to 1.9 min.", "BoltzTraP2, band interpolation and Boltzmann transport, 3 runs (14 atoms, 7 bands): from 4 s (95 irreducible k-points) to 6 s (686 irreducible k-points) on 4 vCPUs (Intel Xeon), summing to 14 s.", "Together these used 32 vCPU-minutes."]}}